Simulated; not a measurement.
{"reaction": "CF2Cl2 → CFCl2 + F", "what": "Loss of F from dichlorodifluoromethane as a radical, in the gas", "about": "Each species is calculated as one uncharged molecule in vacuum, in its lowest form found, whatever its form in a real solid, liquid or vapour. Molecules are chosen to fill series, and some have never been made.", "series": ["Loss of F from MF2Cl2 as a radical, in the gas", "Loss of F from CFₙCl₄₋ₙ as a radical, in the gas"], "method": {"program": "The DFT code, in Gaussian basis sets, with all electrons and scalar relativity (X2C).", "structures": "Shapes, conformers and spins were searched with the learned potential OrbMol-v2. The lowest few of each spin were then relaxed in PBE0-D3(BJ), which also gave the harmonic vibrations. That used x2c-TZVPPall on C and H, and the energies' basis on other atoms.", "energies": "Single points on those structures, each with a search for lower electronic states, in x2c-TZVPPall (quadruple zeta from K on) with added diffuse functions, and with no counterpoise correction. Open shells are unrestricted, and so is a singlet where that lowers it. Each species has the spin that is lowest in ωB97M-V, which is the main method. ωB97M(2) is a double hybrid.", "CCSD(T)": "On restricted Hartree–Fock orbitals, in x2c-TZVPPall, plus MP2's change on going to x2c-QZVPPall with added diffuse functions. Hf to Hg instead have cc-pwCVTZ-PP and cc-pwCVQZ-PP, with core potentials. The valence is correlated, with any shells just under it, and the rest is frozen. It isn't extrapolated to a complete basis.", "thermal_terms": "An ideal gas at 1 bar, of rigid rotors with PBE0-D3(BJ)'s unscaled harmonic vibrations. The entropy of modes under about 100 cm⁻¹ is damped by Grimme's formula. Only one conformer counts, so entropies and free energies of floppy molecules are rough. All the methods share these terms, and the spin–orbit shift.", "charges_and_bond_orders": "Intrinsic charges and spin populations come from the DFT code's own form of intrinsic atomic orbitals, and bond orders are Wiberg–Mayer indices in similar orbitals.", "spin_orbit_coupling": "Only degenerate radicals' first-order lowering is counted, from their PBE0 orbitals, or for a free atom from the DFT code's built-in PBE atom."}, "check_against_measurements": "On 36 measured main-group bond enthalpies (nearly all to H, halogens or alkyls, and none of them to Ga or In), ωB97M-V is off by a mean of 10 kJ/mol (3.1%), and passes the marks that were set beforehand. Its changes between like molecules are 18% off, and 40 of the 40 clear ones have the right sign. The other methods' mean errors are PBE0-D3(BJ) 4.7% on 39, r²SCAN-D4 5.4% on 39, ωB97M(2) 3.3%, CCSD(T) 3.3% on 38. Cases that the two ωB97M functionals were probably fitted to don't count for those.", "check_of_the_search": "Of 139 random reactions that were searched again, with 2.5 times the effort and other random starts, 0 of 263 species and 2 of 32 saddles came out over 4 kJ/mol lower. The largest fall in a barrier was 41 kJ/mol (13%). The reaction enthalpies moved by a mean of 0.1 kJ/mol (0.04%). That leaves out 1 whose repeat hadn't ended.", "products_less_reactants": {"enthalpy_at_298_K_kJ_per_mol": {"ωB97M-V": 481.3, "PBE0-D3(BJ)": 460.7, "r²SCAN-D4": 462.3, "ωB97M(2)": 477.2, "CCSD(T)": 475.2}, "agreement": "The 5 values agree on its sign. They span 21 kJ/mol, or 4% of ωB97M-V's.", "its_parts_kJ_per_mol": {"ωB97M-V electronic energy": 489.7, "spin–orbit shift": -1.7, "PBE0-D3(BJ) zero-point energy": -11.5, "heating to 298 K": 4.8}, "PBE0-D3(BJ)_entropy_at_298_K_J_per_mol_K": 156, "ωB97M-V_Gibbs_energy_at_1_bar_kJ_per_mol": {"298 K": 435, "500 K": 403, "700 K": 371}, "D3(BJ)_dispersion's_part_of_PBE0's_value_kJ_per_mol": 1.9}, "the_broken_bond_in_PBE0-D3(BJ)": {"ligand": "F", "distances_Å": {"C–F": 1.327}, "bond_order": 0.92, "relaxed_force_constant_N_per_m": 556, "ligand's_intrinsic_charge_e": -0.27, "ligand's_Bader_charge_e": -0.64, "electronic_energy_to_part_the_unrelaxed_fragments_kJ_per_mol": 484, "their_relaxation_afterwards_kJ_per_mol": {"the rest": -15, "the ligand": 0}}, "ceilings_on_the_rate": {"method": "A rough ceiling, as no path was searched: the equilibrium constant, times the rate at which the two products would rejoin if every collision of hard spheres 5 Å across did so, and at most kT/h. A barrier to rejoining, a change of spin or the need to line up makes the real rate lower, perhaps by powers of ten. It's the forward rate alone, in the high-pressure limit, so a small molecule at a reactor's pressure can be far slower, and a surface far faster. The rates aren't checked against measurements, and an error of 10 kJ/mol changes one 8-fold at 300 °C. The methods share their entropies, whose error can be tenfold too, and isn't in the spread.", "200 °C": {"log10_of_the_rate_per_s": {"ωB97M-V": -35.0, "PBE0-D3(BJ)": -32.7, "r²SCAN-D4": -32.9, "ωB97M(2)": -34.5, "CCSD(T)": -34.3}, "spread_across_methods_in_powers_of_ten": 2.3, "in_ωB97M-V": {"set_by": "the products' parting", "ΔH_kJ_per_mol": 482, "log10_of_the_prefactor_of_exp(−ΔH/RT)_per_s": 18.3}}, "300 °C": {"log10_of_the_rate_per_s": {"ωB97M-V": -25.7, "PBE0-D3(BJ)": -23.9, "r²SCAN-D4": -24.0, "ωB97M(2)": -25.4, "CCSD(T)": -25.2}, "spread_across_methods_in_powers_of_ten": 1.9, "in_ωB97M-V": {"set_by": "the products' parting", "ΔH_kJ_per_mol": 483, "log10_of_the_prefactor_of_exp(−ΔH/RT)_per_s": 18.3}}, "400 °C": {"log10_of_the_rate_per_s": {"ωB97M-V": -19.2, "PBE0-D3(BJ)": -17.6, "r²SCAN-D4": -17.8, "ωB97M(2)": -18.9, "CCSD(T)": -18.8}, "spread_across_methods_in_powers_of_ten": 1.6, "in_ωB97M-V": {"set_by": "the products' parting", "ΔH_kJ_per_mol": 483, "log10_of_the_prefactor_of_exp(−ΔH/RT)_per_s": 18.2}}}, "species": [{"species": "CF2Cl2", "name": "dichlorodifluoromethane", "formula": "CCl2F2", "spin": "singlet", "starts_relaxed": {"by the learned potential": 16, "by DFT, until clearly higher": 3}, "in_PBE0-D3(BJ)": {"bonds_to_the_centre": [{"ligand": "F", "count": 2, "distances_Å": {"C–F": 1.327}, "bond_order": 0.92, "relaxed_force_constant_N_per_m": 556, "ligand's_intrinsic_charge_e": -0.27}, {"ligand": "Cl", "count": 2, "distances_Å": {"C–Cl": 1.758}, "bond_order": 1.0, "relaxed_force_constant_N_per_m": 296, "ligand's_intrinsic_charge_e": -0.03}], "angles_degrees": {"Cl–C–Cl": [112], "Cl–C–F": [109], "F–C–F": [108]}, "centre's_charge_e": {"intrinsic": 0.59, "Bader": 1.56}, "dipole_moment_D": 0.43, "highest_filled_level_eV": -9.46, "orbital_gap_eV": 8.53, "zero_point_energy_kJ_per_mol": 34.7, "entropy_at_298_K_J_per_mol_K": 301, "strongest_harmonic_infrared_bands_[cm⁻¹,km/mol]": [[677, 12], [902, 389], [1119, 290], [1184, 201]], "atoms_Å": "C 0.000 0.000 0.000; F -0.665 -1.143 -0.105; F -0.874 0.993 -0.102; Cl 0.784 0.075 1.572; Cl 1.168 0.116 -1.309"}}, {"species": "CFCl2", "name": "dichlorofluorocarbon", "formula": "CCl2F", "spin": "doublet", "⟨S²⟩_in_ωB97M-V": 0.753, "starts_relaxed": {"by the learned potential": 16, "by DFT, until clearly higher": 3}, "in_PBE0-D3(BJ)": {"bonds_to_the_centre": [{"ligand": "F", "count": 1, "distances_Å": {"C–F": 1.321}, "bond_order": 0.99, "relaxed_force_constant_N_per_m": 607, "ligand's_intrinsic_charge_e": -0.24}, {"ligand": "Cl", "count": 2, "distances_Å": {"C–Cl": 1.707}, "bond_order": 1.13, "relaxed_force_constant_N_per_m": 337, "ligand's_intrinsic_charge_e": 0.04}], "angles_degrees": {"Cl–C–Cl": [118], "Cl–C–F": [114]}, "centre's_charge_e": {"intrinsic": 0.17, "Bader": 0.91}, "centre's_intrinsic_spin_population": 0.76, "dipole_moment_D": 0.42, "highest_filled_level_eV": -6.89, "orbital_gap_eV": 4.46, "zero_point_energy_kJ_per_mol": 23.2, "entropy_at_298_K_J_per_mol_K": 298, "strongest_harmonic_infrared_bands_[cm⁻¹,km/mol]": [[461, 1], [607, 7], [939, 278], [1193, 230]], "atoms_Å": "C 0.000 0.000 0.000; F -0.556 -1.169 -0.262; Cl -1.038 1.326 -0.280; Cl 0.931 0.007 1.431"}}, {"species": "F", "name": "fluorine atom", "formula": "F", "smiles": "[F]", "spin": "doublet", "⟨S²⟩_in_ωB97M-V": 0.752}], "run_times": ["search over shapes, conformers and spins, with the learned potential OrbMol-v2, 2 runs (4 to 5 atoms): 10 to 14 s each on 4 vCPUs (AMD EPYC, Intel Xeon).", "PBE0-D3(BJ) relaxations and vibrations, in the DFT code, 3 runs (1 to 5 atoms): 4 to 97 s each on 4 vCPUs (AMD EPYC).", "single points in four functionals, with PBE0's charges and bond orders, in the DFT code, 3 runs (1 to 5 atoms): 3 to 39 s each on 4 vCPUs (AMD EPYC).", "CCSD(T) in a triple-zeta basis, and MP2 in a quadruple-zeta one, in the DFT code (5 atoms): 21 s on 8 vCPUs (AMD EPYC).", "CCSD(T) in a triple-zeta basis, and MP2 in a quadruple-zeta one, in the DFT code, 2 runs (1 to 4 atoms): 4 to 36 s each on 4 vCPUs (AMD EPYC).", "PBE0-D3(BJ) single points of the two unrelaxed fragments, in the DFT code (4 atoms): 6 s on 4 vCPUs (AMD EPYC)."]}